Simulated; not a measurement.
{"material": "amorphous Al₃₉Hf₃₄Ti₂₇ oxide", "family": "amorphous high-κ oxides", "design": {"base": "Al", "second": "Hf", "second_percent": 34, "third": "Ti", "third_percent": 27, "fourth": null, "fourth_percent": 0, "nitrogen": 0}, "nominal_atomic_percent": {"Al": 13.9, "Hf": 12.12, "O": 64.35, "Ti": 9.63}, "method": "One cell of this glass, which learned potentials quenched from the melt and DFT then relaxed. One cell's values scatter about the glass's. Springs kept the hot anions from pairing. So fast a quench leaves more disorder than a real glass has, and the composition may really crystallise or unmix. VASP then calculated the cells in r²SCAN+rVV10 at one k-point, without spin. A cell counts as relaxed if no force is over 0.15 eV/Å. A learned potential proposes how the ions follow a strain or a field, and directions in which it slides are pinned. That can leave one cell's modulus a fifth too high. The moduli are Voigt's averages, an upper bound. Neighbours are counted within 1.32 times the cation's usual distance to its three nearest anions, and their means are over the cations. The mean bond length averages each kind of bond's median. The formation energy is from the elements' crystals and molecules, whose runs had their own cutoff and k-meshes, with no correction. The electrons' responses are plain r²SCAN's. The spectrum is of independent electrons on a finer mesh, with the empty bands raised by HSE06's shift. Tauc's line is fitted where α is 30,000 to 200,000 per cm, and no gap is given where it ends well below the cells' lowest transitions. The index is at 633 nm, from ε∞ in a finite field, with that spectrum's dispersion.", "check_against_measurements": {"summary": "Against measurements on dense films and bulk glasses of oxides and oxynitrides, this method's mean error, and its root-mean-square error in a change, were: density 1% low and 5% (45 cases); Young's modulus 18% low and 21% (29 cases); index 1% high and 3% (34 cases); dielectric constant κ 3% low and 37% (76 cases); Tauc gap 13% low and 23% (31 cases, and 1 with no value). Over amorphous materials of all sorts, they were 1% high and 2% for 50 bond lengths, and 1% high and 13% for 53 coordination numbers. No formation energy or thermal conductivity was compared.", "properties": {"density": {"bar": "met", "least_change_taken_as_resolved": "12%"}, "Young's modulus": {"bar": "missed, with an error in a change of 21% (23% among films), against a bar of 11% and 64% for predicting no change", "least_change_taken_as_resolved": "26%"}, "refractive index": {"bar": "missed, with an error in a change of 4.1% among films, against a bar of 3.5% and 19% for predicting no change", "least_change_taken_as_resolved": "7%"}, "dielectric constant κ": {"bar": "missed, with an error in a change of 37% (45% among films), against a bar of 15% and 90% for predicting no change", "least_change_taken_as_resolved": "57%"}, "Tauc gap": {"bar": "missed, with an error in a change of 23%, against a bar of 9% and 39% for predicting no change", "least_change_taken_as_resolved": "26%"}, "mean bond length": {"bar": "missed, with an error in a change of 2.7% among films, against a bar of 2% and 22% for predicting no change", "least_change_taken_as_resolved": "4%"}, "mean coordination number": {"bar": "missed, with an error in a change of 13% (15% among films), against a bar of 10% and 69% for predicting no change", "least_change_taken_as_resolved": "17%"}}}, "atoms_in_the_cell": {"Al": 14, "Hf": 12, "O": 63, "Ti": 9}, "density_g_per_cm3": 5.777, "youngs_modulus_gpa": 118.053, "mean_coordination": 5.486, "mean_bond_length_angstrom": 1.962, "formation_energy_ev_per_atom": -3.417, "static_dielectric_constant": 17.32, "refractive_index": 2.016, "tauc_gap_ev": 4.316, "bulk_modulus_gpa": 104.342, "shear_modulus_gpa": 45.009, "electronic_dielectric_constant": 3.928, "hse06_gap_between_levels_at_gamma_ev": 4.149, "failures": [], "structure_from_the_learned_potential": {"cubic_cell_side_angstrom": 10.456, "positions_angstrom": {"Al": [[9.604, 1.74, 2.644], [1.828, 7.241, 2.78], [2.149, 8.83, 0.361], [6.776, 0.097, 4.466], [10.4, 7.108, 9.526], [3.947, 2.716, 10.074], [9.631, 0.139, 5.616], [2.765, 0.753, 8.824], [9.909, 8.256, 6.954], [9.872, 9.348, 1.289], [5.151, 8.181, 7.701], [8.967, 3.135, 5.228], [0.157, 5.563, 5.842], [2.665, 7.243, 8.106]], "Hf": [[5.575, 3.466, 5.26], [3.511, 6.251, 5.333], [9.152, 8.05, 3.983], [2.229, 1.312, 2.012], [5.441, 1.103, 7.195], [9.41, 4.074, 0.693], [5.119, 7.034, 0.469], [1.652, 4.16, 8.052], [4.132, 9.551, 3.258], [2.243, 1.83, 5.907], [1.479, 4.086, 3.671], [2.182, 5.234, 0.479]], "O": [[6.801, 8.229, 10.031], [9.134, 2.71, 6.894], [6.662, 1.565, 5.403], [4.148, 1.052, 2.638], [2.619, 1.572, 0.062], [1.889, 2.147, 7.982], [4.208, 2.15, 5.813], [6.799, 0.302, 2.728], [1.494, 6.123, 4.768], [1.767, 2.077, 3.915], [2.773, 7.334, 1.098], [1.261, 5.611, 2.259], [6.424, 5.729, 10.059], [5.179, 2.996, 0.855], [5.479, 5.542, 5.655], [0.294, 8.125, 2.762], [2.606, 10.009, 4.59], [9.131, 7.777, 8.487], [6.326, 0.594, 0.342], [3.183, 4.134, 9.421], [8.523, 5.17, 2.177], [0.052, 0.423, 1.946], [4.261, 7.432, 9.07], [7.499, 6.781, 4.256], [7.569, 4.253, 5.057], [0.678, 4.102, 10.104], [0.407, 8.456, 0.148], [8.27, 9.697, 4.736], [9.016, 9.888, 7.222], [2.764, 3.536, 1.9], [0.113, 5.279, 7.531], [6.077, 3.171, 7.272], [2.475, 9.762, 1.81], [10.081, 4.358, 4.634], [3.71, 4.496, 4.1], [1.713, 3.744, 5.929], [0.043, 8.954, 5.316], [9.299, 6.862, 5.864], [9.194, 5.991, 10.208], [8.293, 3.341, 9.726], [5.355, 8.657, 1.717], [9.353, 1.594, 4.415], [3.321, 7.575, 3.737], [6.635, 7.256, 7.349], [1.606, 6.474, 9.377], [5.729, 5.861, 2.391], [7.348, 1.193, 8.286], [1.203, 8.075, 7.357], [0.153, 3.123, 2.21], [7.845, 5.135, 7.65], [0.79, 0.497, 6.301], [3.708, 7.993, 6.622], [3.221, 0.169, 7.071], [6.049, 3.431, 3.202], [5.364, 9.626, 4.792], [8.199, 2.365, 1.742], [2.589, 9.532, 9.324], [4.435, 1.576, 8.836], [4.132, 5.321, 0.842], [8.397, 8.718, 2.123], [2.883, 5.689, 7.184], [8.643, 9.992, 10.377], [5.996, 9.69, 7.831]], "Ti": [[2.029, 9.454, 6.151], [6.978, 9.474, 1.076], [7.189, 5.224, 3.251], [7.817, 3.098, 8.037], [7.683, 6.43, 9.094], [4.545, 4.23, 2.26], [7.287, 6.081, 6.129], [7.836, 9.942, 8.685], [6.417, 1.794, 1.677]]}}, "structure_relaxed_by_dft": {"cubic_cell_side_angstrom": 10.44, "positions_angstrom": {"Al": [[9.593, 1.737, 2.633], [1.823, 7.224, 2.793], [2.154, 8.81, 0.362], [6.776, 0.114, 4.462], [10.385, 7.093, 9.497], [3.948, 2.706, 10.036], [9.616, 0.141, 5.6], [2.766, 0.745, 8.802], [9.886, 8.244, 6.943], [9.872, 9.312, 1.304], [5.148, 8.156, 7.704], [8.946, 3.13, 5.225], [0.153, 5.563, 5.828], [2.664, 7.234, 8.097]], "Hf": [[5.557, 3.463, 5.255], [3.507, 6.247, 5.324], [9.135, 8.036, 3.973], [2.225, 1.313, 2.005], [5.432, 1.078, 7.158], [9.39, 4.064, 0.686], [5.108, 7.02, 0.487], [1.643, 4.162, 8.038], [4.144, 9.547, 3.26], [2.238, 1.828, 5.891], [1.472, 4.079, 3.669], [2.176, 5.219, 0.48]], "O": [[6.776, 8.197, 10.041], [9.126, 2.713, 6.892], [6.68, 1.585, 5.396], [4.156, 1.061, 2.633], [2.624, 1.567, 0.053], [1.9, 2.146, 7.963], [4.205, 2.128, 5.779], [6.777, 0.297, 2.725], [1.488, 6.133, 4.755], [1.764, 2.073, 3.903], [2.775, 7.314, 1.103], [1.256, 5.601, 2.26], [6.414, 5.7, 10.065], [5.162, 2.987, 0.85], [5.476, 5.542, 5.643], [0.295, 8.119, 2.746], [2.604, 10.016, 4.573], [9.109, 7.77, 8.476], [6.314, 0.591, 0.336], [3.175, 4.126, 9.405], [8.532, 5.177, 2.175], [0.063, 0.423, 1.937], [4.257, 7.399, 9.061], [7.485, 6.777, 4.241], [7.555, 4.255, 5.053], [0.667, 4.092, 10.073], [0.414, 8.438, 0.139], [8.256, 9.682, 4.726], [8.998, 9.874, 7.202], [2.759, 3.52, 1.895], [0.109, 5.3, 7.521], [6.048, 3.169, 7.261], [2.494, 9.743, 1.81], [10.055, 4.355, 4.626], [3.695, 4.499, 4.089], [1.701, 3.749, 5.911], [0.048, 8.935, 5.299], [9.273, 6.857, 5.856], [9.184, 5.978, 10.191], [8.242, 3.338, 9.72], [5.35, 8.636, 1.741], [9.345, 1.594, 4.405], [3.318, 7.581, 3.738], [6.629, 7.238, 7.357], [1.608, 6.459, 9.359], [5.727, 5.853, 2.383], [7.334, 1.188, 8.265], [1.2, 8.065, 7.342], [0.158, 3.12, 2.195], [7.825, 5.121, 7.64], [0.787, 0.497, 6.29], [3.709, 7.983, 6.616], [3.214, 0.165, 7.051], [6.04, 3.432, 3.203], [5.349, 9.664, 4.831], [8.181, 2.364, 1.745], [2.598, 9.506, 9.305], [4.441, 1.564, 8.806], [4.122, 5.305, 0.847], [8.379, 8.71, 2.125], [2.874, 5.685, 7.167], [8.627, 9.964, 10.36], [5.991, 9.664, 7.839]], "Ti": [[2.021, 9.437, 6.128], [6.964, 9.454, 1.076], [7.186, 5.222, 3.243], [7.785, 3.077, 8.025], [7.661, 6.406, 9.088], [4.53, 4.213, 2.256], [7.276, 6.065, 6.124], [7.826, 9.922, 8.674], [6.395, 1.788, 1.671]]}}, "run_times": ["melt and quench on the learned potential PET-MAD-S 1.6 (with VASP's single points, to correct its pressure), 6 runs (98 to 101 atoms): 7,170 to 9,465 s each on 4 vCPUs (AMD EPYC).", "r²SCAN+rVV10 relaxation in VASP, 6 runs (98 to 101 atoms): 324 to 812 s each on 16 vCPUs (AMD EPYC, Intel Xeon).", "r²SCAN response to a field in VASP, 4 runs (98 to 101 atoms): 1,383 to 2,356 s each on 16 vCPUs (AMD EPYC).", "r²SCAN+rVV10 force constants in VASP, 4 runs (98 to 101 atoms): 525 to 1,514 s each on 16 vCPUs (AMD EPYC, Intel Xeon).", "r²SCAN+rVV10 elastic constants in VASP, 6 runs (98 to 101 atoms): 1,073 to 2,122 s each on 16 vCPUs (AMD EPYC, Intel Xeon).", "HSE06 levels in VASP, 4 runs (98 to 101 atoms): 224 to 459 s each on 16 vCPUs (AMD EPYC).", "r²SCAN optical spectrum in VASP, 4 runs (98 to 101 atoms): 751 to 1,011 s each on 16 vCPUs (AMD EPYC)."]}